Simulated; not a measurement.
{"formula": "MgAu6Zn8", "space_group": "R-3", "property": "plasma frequency and Fermi velocity", "method": {"name": "r²SCAN", "program": "The DFT code and BoltzTraP2 26.3.1", "known_error": "In our tests on 28 metals, its plasma frequencies missed the measured ones by 13% in the median and were mostly too high, most of all in the magnets Fe and FeSn, at 1.7 and 2.6 times the measured."}, "notes": ["BoltzTraP2 interpolated the bands from 9160 irreducible k-points. The sums over the Fermi surface are at 300 K, without spin–orbit coupling. The plasma frequency is Drude's, unscreened. All electrons are taken to have one mean free path λ, which isn't calculated. Correlations that make electrons heavier are left out."], "values": {"plasma_frequency_eV": 6.45, "rms_fermi_velocity_1e5_m_per_s": 9.48, "resistivity_times_mean_free_path_1e-16_ohm_m2": 11.9, "lowest_plasma_frequency_eV": 6.37, "highest_plasma_frequency_eV": 6.63, "resistivity_times_mean_free_path_along_best_axis_1e-16_ohm_m2": 10.9, "resistivity_times_mean_free_path_along_worst_axis_1e-16_ohm_m2": 12.4}, "structure": {"cell": {"a": 7.54, "c": 15.941}, "sites": [["Mg", "3a", 0, 0, 0], ["Au", "18f", 0.002, 0.341, 0.0555], ["Zn", "6c", 0, 0, 0.3314], ["Zn", "18f", 0.0007, 0.3255, 0.8816]], "relaxed_in": "r²SCAN", "starting_structure": "a calculated one from the Alexandria database"}, "ground_state": {"method": "r²SCAN", "program": "dft", "energy_above_hull_meV_per_atom": 13, "magnetic_order": "none"}, "notes_on_the_results": {"notes": ["The plasma frequency is 6.37 eV in the ab plane and 6.63 along c, with a root mean square of 6.45. On their own k-mesh, these sums have 0.31 states per eV and atom at the Fermi level.", "The resistivity times λ is 12.4 × 10⁻¹⁶ Ω m² in the ab plane and 10.9 along c, with a harmonic mean of 11.9."]}, "run_times": {"this_property": ["r²SCAN single point with band energies, 22 runs (15 atoms, 162 k-points): from 13 s (bands at 172 k-points) to 3.8 min (bands at 964 k-points) on 16 vCPUs, summing to 30 min.", "BoltzTraP2, band interpolation and Boltzmann transport, 5 runs (15 atoms, 6 bands): from 12 s (56 irreducible k-points) to 66 s (2,892 irreducible k-points) on 4 vCPUs (Intel Xeon), summing to 2.4 min.", "BoltzTraP2, band interpolation and Boltzmann transport (15 atoms, 6 bands, 9,160 irreducible k-points): 3.6 min on 32 vCPUs (AMD EPYC).", "Together these used 10 vCPU-hours."]}}